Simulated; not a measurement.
{"formula": "Lu5Si3", "space_group": "P6_3/mcm", "property": "relaxed structure and ground state", "method": {"name": "revPBE", "program": "dft", "in_general": "The crystal is relaxed with density functional theory in a plane-wave PAW code, using revPBE, a GGA functional, with spin. DFT starts from a learned potential's guess (PET-MAD or PET-OMat) where that lies near the starting structure, and from the starting structure too where the guess goes far. A few collinear magnetic orders are tried wherever a moment survives, and the relaxation keeps the starting symmetry unless such an order lowers it. All this is at 0 K, for perfectly ordered crystals, without zero-point energy, spin–orbit coupling, a Hubbard U or long-range dispersion forces."}, "values": {"volume_Å3_per_atom": 22.92, "density_g_per_cm3": 8.68, "formation_energy_eV_per_atom": -0.679, "band_gap_eV": 0.0, "magnetic_order": "none"}, "structure": {"cell": {"a": 8.264, "c": 6.202}, "sites": [["Lu", "4d", "1/3", "2/3", 0], ["Lu", "6g", 0.2421, 0, 0.25], ["Si", "6g", 0.6051, 0, 0.25]], "relaxed_in": "revPBE", "starting_structure": "a measured one from the Crystallography Open Database", "before_relaxation": {"space_group": "P6_3/mcm", "cell": {"a": 8.2, "c": 6.142}, "sites": [["Lu", "4d", "1/3", "2/3", 0], ["Lu", "6g", 0.2412, 0, 0.25], ["Si", "6g", 0.6045, 0, 0.25]]}}, "measured": ["Measured at an unlisted temperature: a = 8.200 Å and c = 6.142 Å (Zeitschrift für Naturforschung B 59, 969, 2004; COD 7222809). The relaxed volume is 2.6% larger. In the measured cell, the relaxed fractional coordinates put every atom within 0.01 Å of its measured place."], "notes_on_the_results": {"notes": ["Relaxed Lu₅Si₃: space group P6_3/mcm, 16 atoms in the primitive cell, 22.92 Å³ per atom, 8.68 g/cm³", "Neighbours: Lu1 has 6 Si at 2.97 Å and 8 Lu (2 at 3.10 and 6 at 3.55 Å). Lu2 has 5 Si (2 at 2.85, 1 at 3.00 and 2 at 3.35 Å) and 10 Lu (2 at 3.47, 4 at 3.55 and 4 at 3.69 Å). Si has 9 Lu at 2.85 to 3.35 Å. The shortest Si–Si distance is 3.55 Å.", "Formation energy: −0.679 eV per atom, from hcp Lu (space group P6_3/mmc) and Si (space group Fd-3m).", "Magnetism: no moments. No lower state came from starting with parallel spins.", "Band gap (revPBE): none, so it is a metal. The density of states at the Fermi level, averaged over about 0.1 eV, is 0.53 per eV per atom."]}, "run_times": {"this_calculation": ["The learned potential PET-MAD, first guess at the structure, which DFT may not use (16 atoms): 11 s on 4 vCPUs (AMD EPYC).", "revPBE single point, 5 runs (16 atoms): from 17 s (150 k-points, light settings) to 39 s (150 k-points, spin-polarised, light settings) on 4 vCPUs (Intel Xeon), summing to 2.5 min.", "revPBE relaxation (16 atoms, 150 k-points, 6 steps): 12 s on 16 vCPUs (Intel Xeon).", "revPBE single point with band energies (16 atoms, 175 k-points, bands at 78 k-points): 12 s on 16 vCPUs (AMD EPYC).", "Together these used 17 vCPU-minutes."]}}